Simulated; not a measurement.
{"formula": "Sc4BiAs2", "space_group": "Cmcm", "property": "orbital make-up of the electronic states", "method": {"name": "r²SCAN, with Löwdin's projections of the states", "program": "our DFT code", "known_error": "In our tests on 61 crystals, our DFT code and VASP agreed within 0.05 eV on a centre and 1 point on a share nine times in ten, but another choice of orbitals often changes a share by 10 to 60% of itself, and typically moves a centre by 0.1 eV, or by 0.3 for an early metal's d and 0.7 for a metal's p."}, "notes": ["Our DFT code projects the states on free atoms' orbitals, made orthogonal by Löwdin's method, and our own script averages over energy, so counts and shares are approximate.", "A shell's centre is the mean energy of the middle 80% of its filled states, over all its element's atoms, and its marks are the means around their 10% and 90% points. Its count includes its share of the bonds, so a formally empty shell has one too.", "Energies are from the Fermi level, and states are counted down to −17 eV. A shell may have gaps between its marks, so its centre is a mean and needn't be a level. Weight in a distant band can pull a mark far out, and the centre too.", "Densities of states are of both spins, and are converged to about 5%, except beside narrow peaks and in dips. Those at the Fermi level are averaged over about 0.1 eV, so beside a steep edge they take in its tail.", "The rest of the states lies in shells that aren't named, such as most elements' outer s, or in no orbital, as between the atoms. Most metals' empty p shells aren't projected on, so their neighbours' counts and shares take in part of that weight.", "The d shell of Sc is wide enough to take in part of the neighbours' states, so its weight in the filled states and at the Fermi level can be too high.", "These states are calculated without spin–orbit coupling, which would split Bi 6p."], "structure": {"cell": {"a": 3.96, "b": 12.677, "c": 12.894}, "sites": [["Sc", "4a", 0, 0, 0], ["Sc", "4c", 0, 0.4308, 0.25], ["Sc", "8f", 0, 0.2612, 0.6203], ["Bi", "4c", 0, 0.1068, 0.25], ["As", "8f", 0, 0.3666, 0.0562]], "relaxed_in": "r²SCAN", "starting_structure": "a calculated one from the Alexandria database"}, "values": {"filled_shells": {"Sc 3d": {"electrons_per_atom": 1.8, "centre_eV": -2.15, "lower_mark_eV": null, "upper_mark_eV": -0.2}, "Bi 6s": {"electrons_per_atom": 1.7, "centre_eV": -11.3, "lower_mark_eV": -11.8, "upper_mark_eV": -10.3}, "Bi 6p": {"electrons_per_atom": 4.0, "centre_eV": -2.86, "lower_mark_eV": -4.5, "upper_mark_eV": -1.6}, "As 4s": {"electrons_per_atom": 1.6, "centre_eV": -11.42, "lower_mark_eV": -12.0, "upper_mark_eV": -10.5}, "As 4p": {"electrons_per_atom": 4.1, "centre_eV": -3.38, "lower_mark_eV": -4.7, "upper_mark_eV": -2.1}}, "states_at_the_fermi_level_per_eV_per_atom": 0.6, "mean_states_per_eV_per_atom_in_ranges_from_the_fermi_level": {"−1.5 to 0 eV": 0.33, "−0.3 to 0 eV": 0.51, "0 to 0.3 eV": 0.66, "0 to 1.5 eV": 0.81}, "shares_at_the_fermi_level_percent": {"Sc 3d": 86, "As 4p": 3, "Bi 6p": 2, "the rest": 9}, "states_at_the_fermi_level_per_eV_per_atom_of_its_element": {"Sc 3d": 0.91, "Bi 6s": 0.003, "Bi 6p": 0.091, "As 4s": 0.004, "As 4p": 0.058}}, "ground_state": {"method": "r²SCAN", "program": "our DFT code", "energy_above_hull_meV_per_atom": 42, "magnetic_order": "none"}, "notes_on_the_results": {"notes": ["Part of Sc 3d lies far down, among the s bands, which pull its lower mark down to −6.5 eV, so that isn't given as a value.", "Within 1.5 eV of the Fermi level the density of states, per eV and atom and averaged over about 0.1 eV, is highest (1.23) at the upper end of that range. Within 1.5 eV of the Fermi level it is lowest (0.075) at −1.30 eV."]}, "run_times": {"this_property": ["Our DFT code, r²SCAN single point with density of states (14 atoms, 243 k-points, 1,445-point k-mesh for the density of states): 46 s on 16 vCPUs (AMD EPYC)."]}}